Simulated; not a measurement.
{"material": "NaTaO₃/BiAlO₃ on BiAlO₃(001)", "family": "junctions of perovskite oxides", "design": {"substrate": "BiAlO3", "face": "001", "first": "NaTaO3", "second": "BiAlO3"}, "junction": "NaTaO₃/BiAlO₃ on BiAlO₃(001)", "structure": "perovskite", "substrate": "BiAlO₃", "face": "(001)", "method": {"program": "dft", "version": "0.2.0 for most permittivities and relaxations of superlattices", "settings": "PAW at 520 eV. Each layer is relaxed in r²SCAN as a strained bulk crystal. Its band edges are those of a dielectric-dependent hybrid, which is PBE0 with its share of exact exchange set once to the inverse of the layer's electronic permittivity in r²SCAN. r²SCAN adds the shifts from a finer k-mesh and from spin–orbit coupling. The potentials at the atoms of an r²SCAN superlattice line up the two layers, whose middles are held while the interfaces relax, and the barriers are the mean of its two interfaces'."}, "check_against_measurements": {"summary": "The barrier for holes was compared with five measured junctions (Schafranek et al., 2011; Treske et al., 2015; Baniecki et al., 2017; Kim et al., 2019; Hoffmann et al., 2026), which are too few for a verdict. Two of the five are photoemission values that their authors think 0.3 and 0.4 eV too small, and two more junctions were left out since laboratories disagree. Its mean error was 0.58 eV in a value, more than the measured values' mean size of 0.34 eV, and 0.43 eV in a change between two junctions, which beats predicting no change (0.73 eV) only through one of the five. Two barriers calculated as 1.1 eV were measured as 0.16 and 0.30 eV, and one calculated as −0.54 eV as 0.15 eV. HSE06, which hadn't been chosen beforehand, did better on the same five, with 0.37 eV in a value and 0.16 eV in a change. The barrier for electrons did worse than predicting no change, with a mean error of 1.2 eV on six junctions, whose values were derived from valence offsets and gaps, or from tunnelling fits that their authors call underestimates (Kim et al., 2017 and 2019; Cho et al., 2021). Alloys and the gaps are unchecked.", "properties": {"barrier for holes": {"bar": "missed, with too few cases, an error in a change of 0.43 eV, against a bar of 0.35 and 0.73 for predicting no change, and an error in a value of 0.58 eV, against a bar of 0.17", "least_change_taken_as_resolved": "0.75 eV"}}, "failed": {"barrier for electrons": "an error in a change of 0.83 eV, against a bar of 0.13 and 0.27 for predicting no change"}}, "warnings": "An alloy is one small ordered cell, the interfaces are undoped, and the atoms don't vibrate. Whether a layer could be grown, or would relax its strain, separate or take another structure, is untested. Each bulk layer keeps a centre of inversion, so a ferroelectric is calculated unpolarised. The superlattice's free planes can polarise. In five junctions with a titanate, barring their moves in the plane changed the r²SCAN line-up by up to 0.05 eV. Relaxed in the DFT code's r²SCAN, eleven alloys' lattice constants lay from 0.1% below to 0.8% above the interpolated ones, so an alloy's strains can be out by that much. Two B cations in equal amounts are in rock-salt order, whose gap may be far from a random alloy's. The layers share an AO plane at one interface and a BO₂ plane at the other, and the barriers are the mean of the two. Those planes leave no charge even where the cations' valences differ, so any electron gas is left out.", "definitions": "The barrier for electrons is the second layer's conduction edge less the first's, and that for holes is the first's valence edge less the second's. Of the four methods, the last is the result, and the only one that the check against measurements speaks of. The substrate only sets the lattice in the plane. Strain is positive under tension, against a lattice that in an alloy is interpolated linearly between calculated ones.", "barriers_from_the_first_layer_into_the_second_eV": {"r²SCAN": {"electrons": 0.438, "holes": -0.814}, "HSE06": {"electrons": 0.167, "holes": -0.933}, "dielectric-dependent hybrid": {"electrons": 0.07, "holes": -1.141}, "that hybrid with spin–orbit coupling": {"electrons": -0.39, "holes": -1.109}}, "calculated_alignment": "straddling (type I)", "layers": [{"material": "NaTaO₃", "is_an_ordered_model_of_an_alloy": false, "strains_along_the_cell_vectors_in_the_plane_percent": [-2.55, -2.55], "principal_strains_in_the_plane_percent": [-2.55, -2.55], "strain_along_the_growth_percent": 1.28, "mean_bonds_A": {"Ta–O": 1.969}, "mean_B_O_B_angles_degrees": {"in the plane": 150.3, "across the plane": 161.1}, "electronic_permittivity_r2scan": 4.75, "share_of_exact_exchange": 0.21, "orbitals_of_the_edges_r2scan": {"valence": {"O 2p": 0.992}, "conduction": {"O 2p": 0.014, "Ta 5d": 0.986}}, "gap_eV": {"r²SCAN": 3.208, "HSE06": 4.194, "dielectric-dependent hybrid": 4.589, "that hybrid with spin–orbit coupling": 4.472}, "structure_before_relaxing_A": {"symbols": ["O", "O", "O", "O", "O", "O", "O", "O", "O", "O", "O", "O", "Ta", "Ta", "Ta", "Ta", "Na", "Na", "Na", "Na"], "cell": [[5.35, 0.0, 0.0], [0.0, 5.35, 0.0], [0.0, 0.0, 7.886287]], "positions": [[1.20375, 1.47125, -0.197133], [3.87875, 1.20375, 0.197133], [1.47125, 4.14625, -0.197133], [4.14625, 3.87875, 0.197133], [0.267533, 0.0, 1.971572], [2.407467, 2.675, 1.971572], [1.20375, 1.47125, 4.140276], [3.87875, 1.20375, 3.746011], [1.47125, 4.14625, 4.140276], [4.14625, 3.87875, 3.746011], [-0.267533, 0.0, 5.914716], [2.942533, 2.675, 5.914716], [0.0, 0.0, 0.0], [2.675, 2.675, 0.0], [0.0, 0.0, 3.943144], [2.675, 2.675, 3.943144], [2.675, 0.0, 1.971572], [0.0, 2.675, 1.971572], [2.675, 0.0, 5.914716], [0.0, 2.675, 5.914716]]}, "structure_after_relaxing_A": {"symbols": ["O", "O", "O", "O", "O", "O", "O", "O", "O", "O", "O", "O", "Ta", "Ta", "Ta", "Ta", "Na", "Na", "Na", "Na"], "cell": [[5.35, 0.0, 0.0], [0.0, 5.35, 0.0], [0.0, 0.0, 7.864142]], "positions": [[1.02434, 1.648667, 7.62547], [3.69934, 1.026333, 0.238673], [1.65066, 4.323667, 7.62547], [4.32566, 3.701333, 0.238673], [0.315467, 0.085692, 1.966036], [2.359533, 2.760692, 1.966036], [1.02434, 1.648667, 4.170744], [3.69934, 1.026333, 3.693399], [1.65066, 4.323667, 4.170744], [4.32566, 3.701333, 3.693399], [5.034533, -0.085692, 5.898107], [2.990467, 2.589308, 5.898107], [-0.0, 0.0, 0.0], [2.675, 2.675, 0.0], [0.0, 0.0, 3.932071], [2.675, 2.675, 3.932071], [2.66446, -0.138353, 1.966036], [0.01054, 2.536647, 1.966036], [2.68554, 0.138353, 5.898107], [-0.01054, 2.813353, 5.898107]]}}, {"material": "BiAlO₃", "is_an_ordered_model_of_an_alloy": false, "strains_along_the_cell_vectors_in_the_plane_percent": [0.0, 0.0], "principal_strains_in_the_plane_percent": [0.0, 0.0], "strain_along_the_growth_percent": -0.19, "mean_bonds_A": {"Al–O": 1.921}, "mean_B_O_B_angles_degrees": {"in the plane": 159.6, "across the plane": 159.1}, "electronic_permittivity_r2scan": 6.09, "share_of_exact_exchange": 0.164, "orbitals_of_the_edges_r2scan": {"valence": {"O 2s": 0.009, "O 2p": 0.839, "Bi 6s": 0.131, "Bi 6p": 0.014}, "conduction": {"O 2s": 0.128, "O 2p": 0.141, "Al 3s": 0.007, "Bi 6p": 0.723}}, "gap_eV": {"r²SCAN": 2.832, "HSE06": 3.427, "dielectric-dependent hybrid": 3.518, "that hybrid with spin–orbit coupling": 2.973}, "structure_before_relaxing_A": {"symbols": ["O", "O", "O", "O", "O", "O", "O", "O", "O", "O", "O", "O", "Al", "Al", "Al", "Al", "Bi", "Bi", "Bi", "Bi"], "cell": [[5.35, 0.0, 0.0], [0.0, 5.35, 0.0], [0.0, 0.0, 7.565]], "positions": [[1.20375, 1.47125, -0.189151], [3.87875, 1.20375, 0.189151], [1.47125, 4.14625, -0.189151], [4.14625, 3.87875, 0.189151], [0.267463, 0.0, 1.89125], [2.407537, 2.675, 1.89125], [1.20375, 1.47125, 3.971651], [3.87875, 1.20375, 3.593349], [1.47125, 4.14625, 3.971651], [4.14625, 3.87875, 3.593349], [-0.267463, 0.0, 5.67375], [2.942463, 2.675, 5.67375], [0.0, 0.0, 0.0], [2.675, 2.675, 0.0], [0.0, 0.0, 3.7825], [2.675, 2.675, 3.7825], [2.675, 0.0, 1.89125], [0.0, 2.675, 1.89125], [2.675, 0.0, 5.67375], [0.0, 2.675, 5.67375]]}, "structure_after_relaxing_A": {"symbols": ["O", "O", "O", "O", "O", "O", "O", "O", "O", "O", "O", "O", "Al", "Al", "Al", "Al", "Bi", "Bi", "Bi", "Bi"], "cell": [[5.35, 0.0, 0.0], [0.0, 5.35, 0.0], [0.0, 0.0, 7.550811]], "positions": [[1.175559, 1.497619, 7.298519], [3.850559, 1.177381, 0.252291], [1.499441, 4.172619, 7.298519], [4.174441, 3.852381, 0.252291], [0.338958, 0.077203, 1.887703], [2.336042, 2.752203, 1.887703], [1.175559, 1.497619, 4.027697], [3.850559, 1.177381, 3.523114], [1.499441, 4.172619, 4.027697], [4.174441, 3.852381, 3.523114], [5.011042, -0.077203, 5.663108], [3.013958, 2.597797, 5.663108], [0.0, 0.0, 0.0], [2.675, 2.675, 0.0], [0.0, 0.0, 3.775405], [2.675, 2.675, 3.775405], [2.707446, -0.194216, 1.887703], [-0.032446, 2.480784, 1.887703], [2.642554, 0.194216, 5.663108], [0.032446, 2.869216, 5.663108]]}}], "superlattice": {"thicknesses_A": {"BiAlO₃": 20.8, "NaTaO₃": 25.6}, "atoms_held": [1, 3, 6, 8, 11, 14, 17, 20, 23, 26, 29, 31, 34, 36, 39, 42, 45, 48, 51, 53, 56, 59, 63, 66, 70, 73, 76, 79, 82, 85, 89, 92, 95, 98, 102, 105, 108, 111, 115, 118], "structure_before_relaxing_A": {"symbols": ["O", "O", "O", "O", "O", "O", "O", "O", "O", "O", "O", "O", "O", "O", "O", "O", "O", "O", "O", "O", "O", "O", "O", "O", "O", "O", "O", "O", "O", "O", "O", "O", "O", "Al", "Al", "Al", "Al", "Al", "Al", "Al", "Al", "Al", "Al", "Al", "Bi", "Bi", "Bi", "Bi", "Bi", "Bi", "Bi", "Bi", "Bi", "Bi", "Bi", "O", "O", "O", "O", "O", "O", "O", "O", "O", "O", "O", "O", "O", "O", "O", "O", "O", "O", "O", "O", "O", "O", "O", "O", "O", "O", "O", "O", "O", "O", "O", "O", "O", "O", "O", "O", "O", "O", "O", "Ta", "Ta", "Ta", "Ta", "Ta", "Ta", "Ta", "Ta", "Ta", "Ta", "Ta", "Ta", "Ta", "Na", "Na", "Na", "Na", "Na", "Na", "Na", "Na", "Na", "Na", "Na", "Na", "Na"], "cell": [[5.35, 0.0, 0.0], [0.0, 5.35, 0.0], [0.0, 0.0, 46.323192]], "positions": [[1.175559, 1.497619, 46.0709], [1.175559, 1.497619, 7.298519], [1.175559, 1.497619, 14.84933], [3.850559, 1.177381, 7.803102], [3.850559, 1.177381, 15.353913], [1.499441, 4.172619, 46.0709], [1.499441, 4.172619, 7.298519], [1.499441, 4.172619, 14.84933], [4.174441, 3.852381, 7.803102], [4.174441, 3.852381, 15.353913], [0.338958, 0.077203, 1.887703], [0.338958, 0.077203, 9.438514], [0.338958, 0.077203, 16.989325], [2.336042, 2.752203, 1.887703], [2.336042, 2.752203, 9.438514], [2.336042, 2.752203, 16.989325], [1.175559, 1.497619, 4.027697], [1.175559, 1.497619, 11.578508], [1.175559, 1.497619, 19.129319], [3.850559, 1.177381, 3.523114], [3.850559, 1.177381, 11.073925], [3.850559, 1.177381, 18.624736], [1.499441, 4.172619, 4.027697], [1.499441, 4.172619, 11.578508], [1.499441, 4.172619, 19.129319], [4.174441, 3.852381, 3.523114], [4.174441, 3.852381, 11.073925], [4.174441, 3.852381, 18.624736], [5.011042, 5.272797, 5.663108], [5.011042, 5.272797, 13.213919], [3.013958, 2.597797, 5.663108], [3.013958, 2.597797, 13.213919], [3.013958, 2.597797, 20.76473], [-0.0, -0.0, 0.0], [-0.0, -0.0, 7.550811], [-0.0, -0.0, 15.101622], [2.675, 2.675, 7.550811], [2.675, 2.675, 15.101622], [-0.0, -0.0, 3.775405], [-0.0, -0.0, 11.326216], [-0.0, -0.0, 18.877027], [2.675, 2.675, 3.775405], [2.675, 2.675, 11.326216], [2.675, 2.675, 18.877027], [2.707446, 5.155784, 1.887703], [2.707446, 5.155784, 9.438514], [2.707446, 5.155784, 16.989325], [5.317554, 2.480784, 1.887703], [5.317554, 2.480784, 9.438514], [5.317554, 2.480784, 16.989325], [2.642554, 0.194216, 5.663108], [2.642554, 0.194216, 13.213919], [0.032446, 2.869216, 5.663108], [0.032446, 2.869216, 13.213919], [0.032446, 2.869216, 20.76473], [1.02434, 1.648667, 22.492093], [1.02434, 1.648667, 30.356235], [1.02434, 1.648667, 38.220377], [3.69934, 1.026333, 22.969438], [3.69934, 1.026333, 30.83358], [3.69934, 1.026333, 38.697722], [3.69934, 1.026333, 0.238673], [1.65066, 4.323667, 22.492093], [1.65066, 4.323667, 30.356235], [1.65066, 4.323667, 38.220377], [4.32566, 3.701333, 22.969438], [4.32566, 3.701333, 30.83358], [4.32566, 3.701333, 38.697722], [4.32566, 3.701333, 0.238673], [0.315467, 0.085692, 24.696801], [0.315467, 0.085692, 32.560943], [0.315467, 0.085692, 40.425085], [2.359533, 2.760692, 24.696801], [2.359533, 2.760692, 32.560943], [2.359533, 2.760692, 40.425085], [1.02434, 1.648667, 26.901509], [1.02434, 1.648667, 34.765651], [1.02434, 1.648667, 42.629793], [3.69934, 1.026333, 26.424164], [3.69934, 1.026333, 34.288306], [3.69934, 1.026333, 42.152448], [1.65066, 4.323667, 26.901509], [1.65066, 4.323667, 34.765651], [1.65066, 4.323667, 42.629793], [4.32566, 3.701333, 26.424164], [4.32566, 3.701333, 34.288306], [4.32566, 3.701333, 42.152448], [5.034533, 5.264308, 20.76473], [5.034533, 5.264308, 28.628872], [5.034533, 5.264308, 36.493014], [5.034533, 5.264308, 44.357156], [2.990467, 2.589308, 28.628872], [2.990467, 2.589308, 36.493014], [2.990467, 2.589308, 44.357156], [-0.0, -0.0, 22.730765], [-0.0, -0.0, 30.594907], [-0.0, -0.0, 38.459049], [2.675, 2.675, 22.730765], [2.675, 2.675, 30.594907], [2.675, 2.675, 38.459049], [2.675, 2.675, -0.0], [-0.0, -0.0, 26.662836], [-0.0, -0.0, 34.526978], [-0.0, -0.0, 42.39112], [2.675, 2.675, 26.662836], [2.675, 2.675, 34.526978], [2.675, 2.675, 42.39112], [2.66446, 5.211647, 24.696801], [2.66446, 5.211647, 32.560943], [2.66446, 5.211647, 40.425085], [0.01054, 2.536647, 24.696801], [0.01054, 2.536647, 32.560943], [0.01054, 2.536647, 40.425085], [2.68554, 0.138353, 20.76473], [2.68554, 0.138353, 28.628872], [2.68554, 0.138353, 36.493014], [2.68554, 0.138353, 44.357156], [5.33946, 2.813353, 28.628872], [5.33946, 2.813353, 36.493014], [5.33946, 2.813353, 44.357156]]}, "structure_after_relaxing_A": {"symbols": ["O", "O", "O", "O", "O", "O", "O", "O", "O", "O", "O", "O", "O", "O", "O", "O", "O", "O", "O", "O", "O", "O", "O", "O", "O", "O", "O", "O", "O", "O", "O", "O", "O", "Al", "Al", "Al", "Al", "Al", "Al", "Al", "Al", "Al", "Al", "Al", "Bi", "Bi", "Bi", "Bi", "Bi", "Bi", "Bi", "Bi", "Bi", "Bi", "Bi", "O", "O", "O", "O", "O", "O", "O", "O", "O", "O", "O", "O", "O", "O", "O", "O", "O", "O", "O", "O", "O", "O", "O", "O", "O", "O", "O", "O", "O", "O", "O", "O", "O", "O", "O", "O", "O", "O", "O", "Ta", "Ta", "Ta", "Ta", "Ta", "Ta", "Ta", "Ta", "Ta", "Ta", "Ta", "Ta", "Ta", "Na", "Na", "Na", "Na", "Na", "Na", "Na", "Na", "Na", "Na", "Na", "Na", "Na"], "cell": [[5.35, 0.0, 0.0], [0.0, 5.35, 0.0], [0.0, 0.0, 46.323192]], "positions": [[1.090185, 1.534362, 46.098179], [1.175559, 1.497619, 7.298519], [1.175456, 1.502764, 14.852858], [3.850559, 1.177381, 7.803102], [3.85455, 1.177401, 15.355497], [1.538178, 4.274459, 46.102393], [1.499441, 4.172619, 7.298519], [1.515231, 4.189516, 14.858352], [4.174441, 3.852381, 7.803102], [4.180517, 3.849188, 15.315165], [0.358898, 0.097867, 1.906841], [0.338958, 0.077203, 9.438514], [0.336606, 0.063064, 16.974359], [2.342212, 2.749331, 1.931582], [2.336042, 2.752203, 9.438514], [2.390464, 2.786013, 16.978967], [1.18601, 1.495191, 4.051195], [1.175559, 1.497619, 11.578508], [1.160013, 1.510594, 19.034678], [3.865415, 1.194199, 3.531013], [3.850559, 1.177381, 11.073925], [3.911348, 1.229222, 18.594647], [1.509313, 4.18112, 4.039267], [1.499441, 4.172619, 11.578508], [1.455978, 4.132295, 19.108939], [4.175794, 3.854259, 3.553207], [4.174441, 3.852381, 11.073925], [4.18892, 3.839967, 18.712071], [5.018083, 5.274118, 5.671707], [5.011042, 5.272797, 13.213919], [3.014295, 2.608485, 5.677639], [3.013958, 2.597797, 13.213919], [2.954825, 2.571238, 20.784256], [-0.007391, -0.012729, -0.113355], [0.0, 0.0, 7.550811], [-0.01357, -0.011417, 15.09275], [2.675, 2.675, 7.550811], [2.681674, 2.676251, 15.097206], [-0.004814, -0.006772, 3.789614], [0.0, 0.0, 11.326216], [0.008361, 0.020389, 18.887648], [2.678765, 2.67759, 3.812665], [2.675, 2.675, 11.326216], [2.66418, 2.639258, 18.881067], [2.666753, 5.155966, 1.924651], [2.707446, 5.155784, 9.438514], [2.636224, 5.117857, 17.005929], [5.292429, 2.428405, 1.904315], [5.317554, 2.480784, 9.438514], [5.271079, 2.432291, 16.960481], [2.625315, 0.17807, 5.684333], [2.642554, 0.194216, 13.213919], [0.014253, 2.861889, 5.666857], [0.032446, 2.869216, 13.213919], [0.03264, 2.856659, 20.459234], [1.01512, 1.676041, 22.560954], [1.02434, 1.648667, 30.356235], [1.017482, 1.650285, 38.209052], [3.703417, 1.034137, 23.013895], [3.69934, 1.026333, 30.83358], [3.690774, 1.037263, 38.702487], [3.872536, 1.159788, 0.289494], [1.654644, 4.332214, 22.481056], [1.65066, 4.323667, 30.356235], [1.643778, 4.322956, 38.207549], [4.343347, 3.700031, 22.968863], [4.32566, 3.701333, 30.83358], [4.305344, 3.703846, 38.703738], [4.212774, 3.870147, 0.260901], [0.329307, 0.07374, 24.708163], [0.315467, 0.085692, 32.560943], [0.313118, 0.084236, 40.423599], [2.368738, 2.79396, 24.708952], [2.359533, 2.760692, 32.560943], [2.313336, 2.768448, 40.398811], [1.031633, 1.655512, 26.901642], [1.02434, 1.648667, 34.765651], [1.025953, 1.6419, 42.630699], [3.7104, 1.037957, 26.42075], [3.69934, 1.026333, 34.288306], [3.694535, 1.033451, 42.124696], [1.658403, 4.331929, 26.921117], [1.65066, 4.323667, 34.765651], [1.637425, 4.306346, 42.634678], [4.333792, 3.70783, 26.436405], [4.32566, 3.701333, 34.288306], [4.302099, 3.704744, 42.130894], [5.055616, 5.32575, 20.787033], [5.032419, 5.270775, 28.631179], [5.034533, 5.264308, 36.493014], [5.022931, 5.273646, 44.367137], [2.997476, 2.587148, 28.632426], [2.990467, 2.589308, 36.493014], [3.017339, 2.574398, 44.310319], [0.004452, 0.017887, 22.742828], [0.0, 0.0, 30.594907], [-0.003304, -0.003086, 38.501499], [2.695854, 2.681582, 22.744361], [2.675, 2.675, 30.594907], [2.664345, 2.673314, 38.412947], [2.634942, 2.680494, -0.178441], [0.005945, 0.004606, 26.67206], [0.0, 0.0, 34.526978], [-0.024008, -0.008752, 42.47928], [2.681357, 2.683434, 26.671629], [2.675, 2.675, 34.526978], [2.650523, 2.669048, 42.282535], [2.664482, 5.21704, 24.722528], [2.66446, 5.211647, 32.560943], [2.654421, 5.209933, 40.410902], [0.02279, 2.544686, 24.721855], [0.01054, 2.536647, 32.560943], [-0.018729, 2.513846, 40.416438], [2.683402, 0.110925, 20.611983], [2.688978, 0.145842, 28.640063], [2.68554, 0.138353, 36.493014], [2.658936, 0.109775, 44.353499], [5.344271, 2.81729, 28.633812], [5.33946, 2.813353, 36.493014], [5.339218, 2.801383, 44.361986]]}}, "run_times": ["r²SCAN relaxation of a strained layer in the DFT code, 4 runs (20 atoms): 30 to 39 s each on 16 vCPUs (AMD EPYC).", "r²SCAN bands and permittivity of a strained layer in the DFT code, 2 runs (20 atoms): 58 to 62 s each on 16 vCPUs (AMD EPYC, Intel Xeon).", "r²SCAN, HSE06, dielectric-dependent hybrid and spin–orbit levels of a strained layer in the DFT code, 2 runs (20 atoms): 80 to 90 s each on 16 vCPUs (AMD EPYC, Intel Xeon).", "r²SCAN relaxation of the superlattice (120 atoms): 226 s on 16 vCPUs (AMD EPYC)."]}